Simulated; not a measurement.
{"formula": "Na5EuTaP4", "space_group": "Cc", "property": "electric field gradients and quadrupole couplings", "method": {"name": "r²SCAN", "program": "dft", "known_error": "In our tests on 74 crystals, none a known magnet or with a U, 83 quadrupole couplings lay typically 10% from the measured ones, but small ones can be far off, and in four salts with nearly degenerate d orbitals Fe's Mössbauer splittings were mostly 1.6 to 3 times too large."}, "notes": ["The gradients are for atoms at rest. Vzz is the tensor's principal value of largest size. A coupling is the size of eQVzz/h, for the isotope's tabulated quadrupole moment Q (Stone, IAEA, INDC(NDS)-0833, 2021). A site's number counts its element's sites in the structure's order.", "Spin–orbit coupling is left out, which can move the gradients at and beside Eu and Ta. In our tests it moved some heavy elements' by next to nothing, and Bi's in Bi₂Se₃ by over half.", "We haven't compared a gradient at Eu with measurement, so the known error doesn't cover it.", "The gradients are those of the magnetic state, whose order, uneven filling of the orbitals or slight distortion can give a site a gradient or an asymmetry that the structure's symmetry forbids. Where it makes a site's atoms differ, the largest is given. An NQR line leaves out the hyperfine field of that order, which would split it.", "The remaining notes are on the crystal's structure and ground state.", "r²SCAN can make the volume of a compound of divalent Eu 5% too small.", "r²SCAN puts europium's filled 4f states too high, so the real gap may be much wider than r²SCAN's.", "The ground state's two gaps alone don't show whether spin–orbit coupling has inverted the bands.", "With spin–orbit coupling a gap in r²SCAN is usually too narrow, unless the bands are inverted, so it needn't be nearer the real one than the gap without.", "r²SCAN can choose the wrong magnetic order, or give one to a crystal that really has none."], "caution": "Some of these results are doubtful; see the notes after them.", "structure": {"cell": {"a": 9.246, "b": 16.066, "c": 7.271, "beta": 90.98}, "sites": [["Na", "4a", 0, 0.0338, 0], ["Na", "4a", 0.0109, 0.3609, 0.3352], ["Na", "4a", 0.2276, 0.4308, 0.8087], ["Na", "4a", 0.2881, 0.0704, 0.3474], ["Na", "4a", 0.3023, 0.2669, 0.4995], ["Eu", "4a", 0.2086, 0.2357, 0.0064], ["Ta", "4a", 0.0075, 0.165, 0.6107], ["P", "4a", 0.0024, 0.3064, 0.7203], ["P", "4a", 0.0077, 0.1708, 0.2826], ["P", "4a", 0.2174, 0.0975, 0.7303], ["P", "4a", 0.2901, 0.4023, 0.2017]], "relaxed_in": "r²SCAN", "starting_structure": "a guess, made by putting other elements into another crystal's structure, and relaxing or resizing it with learned potentials"}, "values": {"sites": {"Na1": {"Vzz_1e21_V_per_m2": -0.63, "asymmetry": 0.26, "Vzz_axis": "at 33° to its shortest bond (to P)", "isotope": "23Na", "quadrupole_coupling_size_MHz": 1.58, "highest_NQR_line_MHz": 0.8}, "Na2": {"Vzz_1e21_V_per_m2": 0.85, "asymmetry": 0.84, "Vzz_axis": "at 84° to its shortest bond (to P)", "isotope": "23Na", "quadrupole_coupling_size_MHz": 2.15, "highest_NQR_line_MHz": 1.19}, "Na3": {"Vzz_1e21_V_per_m2": 0.77, "asymmetry": 0.96, "Vzz_axis": "at 84° to its shortest bond (to P)", "isotope": "23Na", "quadrupole_coupling_size_MHz": 1.93, "highest_NQR_line_MHz": 1.1}, "Na4": {"Vzz_1e21_V_per_m2": 0.81, "asymmetry": 0.33, "Vzz_axis": "at 77° to its shortest bond (to P)", "isotope": "23Na", "quadrupole_coupling_size_MHz": 2.03, "highest_NQR_line_MHz": 1.03}, "Na5": {"Vzz_1e21_V_per_m2": -0.5, "asymmetry": 0.49, "Vzz_axis": "at 79° to its shortest bond (to P)", "isotope": "23Na", "quadrupole_coupling_size_MHz": 1.25, "highest_NQR_line_MHz": 0.65}, "Eu": {"Vzz_1e21_V_per_m2": -10.4, "asymmetry": 0.23, "isotope": "151Eu", "quadrupole_coupling_size_MHz": 226, "highest_NQR_line_MHz": 67.2}, "Ta": {"Vzz_1e21_V_per_m2": -7.49, "asymmetry": 0.28, "isotope": "181Ta", "quadrupole_coupling_size_MHz": 574, "highest_NQR_line_MHz": 122}, "P1": {"Vzz_1e21_V_per_m2": -2.07, "asymmetry": 0.89}, "P2": {"Vzz_1e21_V_per_m2": -4.01, "asymmetry": 0.38}, "P3": {"Vzz_1e21_V_per_m2": -3.06, "asymmetry": 0.39}, "P4": {"Vzz_1e21_V_per_m2": -2.91, "asymmetry": 0.51}}}, "ground_state": {"method": "r²SCAN", "program": "dft", "energy_above_hull_meV_per_atom": 0, "magnetic_order": "ferromagnetic", "kind_of_order_is_decided_in_this_method": false}, "notes_on_the_results": {"notes": ["Where the asymmetry is near 1, Vzz's sign and axis say little.", "The remaining notes are on the crystal's structure and ground state.", "The magnetic order is undecided, since the lowest states are too close to rank with confidence.", "The gap depends on the order: in r²SCAN and on the same k-points, another state, with opposed spins and no net moment, has a gap that is 0.06 eV wider."]}, "run_times": {"this_property": ["r²SCAN single point with electric field gradients (22 atoms, 80 k-points, spin-polarised): 95 s on 16 vCPUs (Intel Xeon)."]}}